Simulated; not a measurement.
{"formula": "FeSi", "space_group": "P2_1/c", "property": "relaxed structure and formation energy", "method": {"name": "r²SCAN", "program": "dft", "known_error": "On magnetic metals in our tests, it missed measured formation enthalpies by 0.08 eV per atom and volumes by 2% on average. Its competing phases and elements may have used any of our builds. Put on one zero, their energies agreed within 0.13 meV per atom in nine of ten, but about one magnetic run in fifty ended in another state."}, "notes": ["A learned potential took the relaxation's first steps, and DFT finished it. No distortion of lower symmetry was looked for, except any that an order of spins or orbitals brings, so the crystal may be unstable against one.", "The hull is built from a list of measured and predicted phases of these elements, in the same method. Most of those were relaxed by a learned potential and then loosely by DFT, which in a few left the potential's cell as it was.", "In our tests the cohesive energies of 22 transition metals missed by 0.4 eV per atom on average, and a compound carries its elements' errors in proportion.", "The states at the Fermi level are averaged over about 0.1 eV.", "The formation energy is relative to ferromagnetic bcc Fe and diamond Si.", "r²SCAN puts the magnetic metals Cr, Fe and Co too low in energy beside many of their compounds, so one that has been made can seem unstable, most of all where that element is among its competing phases. In our tests, the formation energies of CoSb, Co₂P, Zr₂Co, HfCo₂, FeGe, FeSi and Cr₃Si lay about 0.1 to 0.2 eV per atom above measured ones, but those of Pt's alloys with Cr or Fe (CrPt₃, FePt, FePt₃ and Fe₃Pt) lay about as far below.", "r²SCAN can give a metal moments that are too large, or that the real one lacks, and can choose the wrong order."], "caution": "Some of these results are doubtful; see the notes after them.", "values": {"formation_energy_eV_per_atom": -0.231, "energy_above_hull_meV_per_atom": 45, "cohesive_energy_eV_per_atom": 4.9, "band_gap_eV": 0.0, "states_at_fermi_level_per_eV_per_atom": 0.4, "unenhanced_sommerfeld_coefficient_mJ_per_K2_per_mol_of_atoms": 0.95, "density_g_per_cm3": 6.36, "volume_Å3_per_atom": 10.95, "magnetic_order": "antiferromagnetic", "kind_of_order_is_decided_in_this_method": true, "net_moment_μB_per_formula_unit": 0.0, "dimensions_of_bonding": 3, "is_polar": false, "nearest_neighbours_Å": {"Fe–Si": 2.31}, "neighbours": {"Fe": "7 Si at 2.31 to 2.51 Å and 6 Fe at 2.66 to 2.78 Å", "Si": "7 Fe at 2.31 to 2.51 Å and 6 Si at 2.58 to 2.81 Å"}, "lowest_mixture_of_other_formulas": [{"formula": "Fe5Si3", "space_group": "P6_3/mcm", "share_of_atoms": 0.571, "formation_energy_eV_per_atom": -0.239, "structure_is_from": "the Materials Project"}, {"formula": "FeSi2", "space_group": "Cmce", "share_of_atoms": 0.429, "formation_energy_eV_per_atom": -0.284, "structure_is_from": "the Materials Project"}], "energy_above_that_mixture_meV_per_atom": 28}, "measured": ["Measured on FeSi (cubic, P213): Sommerfeld coefficient 2.55 mJ/(K²·mol of atoms) (linear term below 0.1 K, from defect-induced carriers).", "Measured on FeSi (cubic B20, P213): band gap 0.07 eV (single crystal, infrared reflectivity).", "Measured on FeSi (P213): band gap 0.04 eV (approximate value, correlation-induced gap).", "Measured on FeSi (cubic, P213): density 6.21 g/cm³.", "Measured on FeSi (P213): density 6.1 g/cm³ (300 K).", "Measured on FeSi (P213): density 6.1 g/cm³.", "Measured on FeSi (P213): formation enthalpy -19.2 kcal/mol (298 K, listed as formation energy).", "Measured on FeSi (P213): formation enthalpy -18.8 kcal/mol (293 K, aluminium solution calorimetry).", "Measured on FeSi (cubic, P213): formation enthalpy -80.4 kJ/mol.", "Measured on Fe50Si50 (phase not stated): saturation moment per atom 0.1 μB (5 K, disordered alloy, per Fe atom, magnetisation measurements)."], "structure": {"cell": {"a": 4.382, "b": 4.363, "c": 5.254, "beta": 119.31}, "sites": [["Fe", "4e", 0.1782, 0.1444, 0.3885], ["Si", "4e", 0.3234, 0.6478, 0.597]], "relaxed_in": "r²SCAN", "before_relaxation": {"source": "a calculated one from the Alexandria database", "space_group": "P2_1/c", "cell": {"a": 4.373, "b": 4.439, "c": 5.178, "beta": 118.19}, "sites": [["Fe", "4e", 0.1882, 0.1438, 0.3969], ["Si", "4e", 0.3109, 0.6457, 0.5836]]}}, "notes_on_the_results": {"notes": ["The crystal lies 45 meV per atom above another structure of this formula, one from the Materials Project in space group P2_13. That structure has a formation energy of −0.276 eV per atom and 10.9 Å³ per atom, and is listed with 8 atoms in its primitive cell. On its own mesh of k-points, that structure's gap is zero in r²SCAN. The Materials Project or the COD lists a sample in that space group.", "Against the structure on which the magnetic orders were first compared, the lowest one's relaxation strains the crystal by up to 2.3% and shifts atoms by up to 0.06 Å."]}, "run_times": {"relaxation_and_ground_state": ["The learned potential PET-OMat, first guess at the structure, which DFT may not use (8 atoms): 13 s on 4 vCPUs (AMD EPYC).", "r²SCAN single point, 12 runs (8 atoms): from 10 s (392 k-points, light settings) to 39 s (392 k-points, spin-polarised, light settings) on 4 vCPUs, summing to 4.4 min.", "r²SCAN single point, 14 runs (spin-polarised): from 6 s (16 atoms, 196 k-points, light settings) to 23 s (16 atoms, 192 k-points, light settings) on 16 vCPUs (AMD EPYC), summing to 2.8 min.", "r²SCAN relaxation, 5 runs (spin-polarised): from 17 s (8 atoms, 440 k-points, 6 steps) to 41 s (8 atoms, 420 k-points, 9 steps) on 16 vCPUs (AMD EPYC), summing to 2.4 min.", "r²SCAN single point (8 atoms, 392 k-points, spin-polarised, light settings): 20 s on 16 vCPUs (AMD EPYC).", "r²SCAN single point with band energies (16 atoms, 540 k-points, bands at 348 k-points, spin-polarised): 39 s on 16 vCPUs (AMD EPYC).", "Together these used 1.9 vCPU-hours."]}}